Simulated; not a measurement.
{"formula": "Ac4O2Se3F2", "space_group": "P-3m1", "property": "effective masses", "method": {"name": "r²SCAN without spin–orbit coupling or phonons, as the bare bands' conductivity masses, averaged over each edge's carriers at 300 K", "program": "The DFT code and BoltzTraP2 26.3.1", "known_error": "In our tests against HSE06 with spin–orbit coupling, r²SCAN's mean masses were 8% off for the electrons of 12 semiconductors and 13% off for the holes of nine, which were mostly too light."}, "notes": ["A carrier's mass is the harmonic mean over directions.", "The distance to the next band is the least at one k-point, among the states within 0.1 eV of the edge.", "Spin–orbit coupling on its heavy atoms can change the masses markedly.", "The remaining notes are on the crystal's structure and ground state.", "The gap in r²SCAN is typically 20 to 30% too narrow, by our tests.", "With spin–orbit coupling a gap in r²SCAN is usually too narrow, so it needn't be nearer the real one than the gap without."], "values": {"electron_mass_mₑ": 0.63, "electron_masses_by_direction_mₑ": {"in the ab plane": 0.63, "along c": 0.61}, "electron_density_of_states_mass_mₑ": 0.61, "effective_density_of_conduction_states_at_300_K_per_cm3": 1.2e+19, "conduction_bottom_at": "Γ", "distance_to_the_next_conduction_band_eV": 0.58, "hole_mass_mₑ": 1.7, "hole_masses_by_direction_mₑ": {"in the ab plane": 1.3, "along c": 4.6}, "hole_density_of_states_mass_mₑ": 2.6, "effective_density_of_valence_states_at_300_K_per_cm3": 1.1e+20, "valence_top_at": "A", "distance_to_the_next_valence_band_eV": 0.0}, "structure": {"cell": {"a": 4.325, "c": 15.806}, "sites": [["Ac", "2d", "1/3", "2/3", 0.1344], ["Ac", "2d", "1/3", "2/3", 0.5985], ["O", "2d", "1/3", "2/3", 0.443], ["Se", "1a", 0, 0, 0], ["Se", "2c", 0, 0, 0.269], ["F", "2d", "1/3", "2/3", 0.8654]], "relaxed_in": "r²SCAN", "starting_structure": "a calculated one from the Alexandria database"}, "ground_state": {"method": "r²SCAN", "program": "dft", "energy_above_hull_meV_per_atom": 8, "magnetic_order": "none"}, "notes_on_the_results": {"notes": ["Two bands meet at the valence top, to within 5 meV."]}, "run_times": {"this_property": ["r²SCAN single point with band energies, 2 runs (11 atoms, 54 k-points): 15 s (bands at 27 k-points) and 19 s (bands at 63 k-points) on 4 vCPUs (AMD EPYC).", "r²SCAN single point with band energies, 4 runs (11 atoms, 54 k-points): from 11 s (bands at 100 k-points) to 27 s (bands at 320 k-points) on 16 vCPUs (AMD EPYC), summing to 67 s.", "BoltzTraP2, band interpolation and Boltzmann transport (11 atoms, 8 bands, 245 irreducible k-points): 13 s on 4 vCPUs (Intel Xeon).", "Together these used 21 vCPU-minutes."]}}